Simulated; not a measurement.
{"formula": "MnCl2·4H2O", "space_group": "P2_1/c", "property": "Bader charges", "method": {"name": "r²SCAN+U+rVV10 (U = 1.7 eV on Mn), with Bader's analysis of the density", "program": "our DFT code", "known_error": "In our tests on over 100 crystals, our DFT code's and VASP's mean charges of an element differed by 0.01 e in the median, and by about 0.3 e at most, in perchlorates, where our DFT code's match a calculation with all the electrons."}, "notes": ["A Bader charge is not an oxidation state: in a salt it's usually smaller, and in an alloy it also counts how the atoms share the space.", "Our own script averages the atoms' charges, and gives any maximum of the density on a bond between two like atoms of a non-metal or metalloid to those atoms.", "The remaining notes are on the crystal's structure and ground state.", "In our tests on oxides of divalent Mn or Ni, the gap in r²SCAN with a U was mostly too narrow, by up to 1.8 eV.", "r²SCAN+U+rVV10 can choose the wrong magnetic order, or give one to a crystal that really has none."], "caution": "The crystal's structure or ground state is in some doubt; see the notes after the results.", "structure": {"cell": {"a": 6.049, "b": 9.28, "c": 11.684, "beta": 110.83}, "sites": [["Mn", "4e", 0.2494, 0.1683, 0.2375], ["O", "4e", 0.044, 0.6155, 0.1965], ["O", "4e", 0.1687, 0.5339, 0.6374], ["O", "4e", 0.4808, 0.729, 0.3395], ["O", "4e", 0.5023, 0.5291, 0.1292], ["H", "4e", 0.0141, 0.6493, 0.1126], ["H", "4e", 0.068, 0.512, 0.1913], ["H", "4e", 0.0118, 0.5736, 0.5965], ["H", "4e", 0.2785, 0.5801, 0.6049], ["H", "4e", 0.321, 0.6925, 0.2938], ["H", "4e", 0.3682, 0.5562, 0.0575], ["H", "4e", 0.4811, 0.1957, 0.0758], ["H", "4e", 0.5028, 0.0758, 0.6391], ["Cl", "4e", 0.0346, 0.6897, 0.9365], ["Cl", "4e", 0.3513, 0.1314, 0.8887]], "relaxed_in": "r²SCAN+U+rVV10 (U = 1.7 eV on Mn)", "starting_structure": "a measured one from the Crystallography Open Database"}, "values": {"mean_charges_e": {"Mn": 1.57, "O": -1.26, "H": 0.63, "Cl": -0.76}, "mean_basin_volumes_Å3": {"Mn": 10.5, "O": 16.6, "H": 2.0, "Cl": 30.3}}, "ground_state": {"method": "r²SCAN+U+rVV10", "program": "our DFT code", "energy_above_hull_meV_per_atom": 0, "magnetic_order": "antiferromagnetic", "kind_of_order_is_decided_in_this_method": false}, "notes_on_the_results": {"notes": ["The remaining notes are on the crystal's structure and ground state.", "Its volume ends 6% smaller than in the measured structure from which it began. The calculation leaves out thermal and zero-point expansion.", "The magnetic order is undecided, since the lowest states are too close to rank with confidence.", "The gap depends on the order: in r²SCAN+U+rVV10 and on the same k-points, another state, with a net moment of 2.5 μB per formula unit, has a gap that is 0.19 eV narrower."]}, "run_times": {"this_property": ["Our DFT code, r²SCAN+U+rVV10 single point with Bader charges (60 atoms, 60 k-points, spin-polarised): 3.4 min on 16 vCPUs (Intel Xeon)."]}}